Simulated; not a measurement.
{"formula": "Cu2FeCl6", "space_group": "Ima2", "property": "magnetic ground state among collinear orders", "method": {"name": "r²SCAN+U+rVV10 (U = 3 eV on Cu and 2.5 eV on Fe)", "program": "dft", "known_error": "On oxides and halides with a U in our tests, it told rightly whether a magnet has a net moment or is an antiferromagnet in 158 of 184, missed measured ordered moments by 0.3 μB on average, and gave an order to 10 of 11 that really have none. Its competing phases and elements may have used any of our builds. Put on one zero, their energies agreed within 0.13 meV per atom in nine of ten, but about one magnetic run in fifty ended in another state."}, "notes": ["The moments are spins alone, and a site's is that within a sphere whose radius is about 0.4 of its atom's shortest bond.", "A label such as Cu1 counts that element's sites, in the structure's order.", "In our tests on five chlorides and bromides, the gap in r²SCAN with a U was up to 1.5 eV too narrow.", "Where Cu is beyond divalent, the gap and the moments can be false: r²SCAN with a U gave both to LaCuO₃, whose films are paramagnetic metals (Wang et al., arXiv:2504.07369, 2025)."], "caution": "Some of these results are doubtful; see the notes after them.", "values": {"magnetic_order": "antiferromagnetic", "kind_of_order_is_decided_in_this_method": true, "net_moment_μB_per_formula_unit": 0.0, "site_moments_μB": {"Cu1": [0.41, -0.41], "Cu2": [0.27, -0.27], "Fe": [3.89, -3.89], "Cl3": [0.14, -0.14], "Cl4": [0.1, -0.1], "Cl2": [0.09, -0.09], "Cl1": [0.08, -0.08]}, "list_of_orders": [{"order": "the ground state's order (spins opposed in all of the Cu1–Fe pairs at 3.91 Å and all of the Cu1–Cu1 pairs at 6.50 Å)", "energy_meV_per_magnetic_atom": -7.7}, {"order": "spins opposed in half of the Cu1–Fe pairs at 3.91 Å and all of the Cu1–Cu1 pairs at 6.50 Å", "energy_meV_per_magnetic_atom": -4.3}, {"order": "spins opposed in half of the Cu1–Fe pairs at 3.91 Å and none of the Cu1–Cu1 pairs at 6.50 Å", "energy_meV_per_magnetic_atom": -4.2}, {"order": "parallel spins", "energy_meV_per_magnetic_atom": 0}]}, "structure": {"cell": {"a": 12.207, "b": 5.9, "c": 11.967}, "sites": [["Cu", "4b", 0.25, 0.0376, 0], ["Cu", "4b", 0.25, 0.6167, 0.1044], ["Fe", "4a", 0, 0, 0.7942], ["Cl", "4b", 0.25, 0.246, 0.1515], ["Cl", "4b", 0.25, 0.7045, 0.9236], ["Cl", "8c", 0.0864, 0.748, 0.1855], ["Cl", "8c", 0.0978, 0.217, 0.9086]], "relaxed_in": "r²SCAN+U+rVV10 (U = 3 eV on Cu and 2.5 eV on Fe)", "starting_structure": "a calculated one from the Alexandria database"}, "ground_state": {"method": "r²SCAN+U+rVV10", "program": "dft", "energy_above_hull_meV_per_atom": 89}, "notes_on_the_results": {"notes": ["By their coarse meshes of k-points, the list's energies can be several meV off.", "The crystal's relaxation began in space group C2/c with 18 atoms in the primitive cell, and didn't keep that symmetry.", "Spins are opposed in all of the Cu1–Fe pairs at 3.93 Å and in none at 5.40 Å. The spins form alternating (2 −1 0) layers, 2.1 Å apart.", "This is the lowest state found from 19 collinear starts. The list's distances and energies, per magnetic atom, are from rougher runs with fewer k-points, on the structure relaxed from parallel spins. With the two compared states relaxed and with the full k-points, this state lies 8.5 meV per magnetic atom below parallel spins. The list leaves out further states, from −3.1 up. The atoms that count as magnetic here are half of the Cu and all of the Fe.", "The electrons with a U may settle in several states, and this is the lowest that a search found in this cell."]}}